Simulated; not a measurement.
{"material": "amorphous AlScO₃ on 4H-SiC", "family": "amorphous insulators on GaN and silicon carbide", "design": {"channel": "4H-SiC", "host": "Al", "guest": "Sc", "share": 0.5, "nitrogen": 0}, "what": "one periodic stack of amorphous AlScO₃ and 4H-SiC(0001), with two interfaces", "formula": "Al21Sc21C120H24O75Si120", "method": "Quenched from the melt with the learned potential PET-MAD, and partly relaxed in r²SCAN with the channel's inner planes held. The barriers use this stack's line-up, HSE06 edges for the channel, and dielectric-dependent PBE0 edges for the vibrating glass. The channel is two mirrored halves, whose backs are capped with hydrogen and face each other across a gap.", "check_against_measurements": {"summary": "Barriers for holes were compared with 18 photoemission values from three groups, mostly of simple oxides on GaN. A change of insulator within one group's values was 0.63 eV off, against 1.03 eV for predicting no change, but among the metal oxides alone it was hardly better than predicting no change. Barriers for electrons failed the same check (1.6 eV off, no better than no change), and oxynitrides, the interface's own dipole and the other properties are unchecked.", "properties": {"barrier for holes": {"bar": "missed, with an error in a change of 0.63 eV, where 0.5 was allowed and predicting no change gives 1.03", "least_change_taken_as_resolved": "0.65 eV"}}, "failed": {"barrier for electrons": "an error in a change of 1.63 eV, against a bar of 0.50 and 1.60 for predicting no change"}}, "caveats": ["The hybrid's gaps of these glasses can miss those of real films by about 2 eV either way. Silica's is 9.9 eV against a measured 8.9 (Afanas'ev and Stesmans, 2000), and MgO's barriers on GaN are 2.3 eV for holes and 0.1 for electrons, against a measured 1.2 and 2.8 (Supardan and colleagues, 2019)."], "caution": "Some of these results are doubtful; see the notes after them.", "against_photoemission": "This very pair wasn't compared. In the check's Al₂O₃ on 4H-SiC, the insulator's conduction edge over the channel's valence edge is 0.82 eV below one group's measured value, and the barrier for holes is 0.71 eV above one group's measured value. In the check's Al₂Hf₂O₇ on 4H-SiC, the insulator's conduction edge over the channel's valence edge is 0.24 eV below one group's measured value, and the barrier for holes is 1.01 eV above one group's measured value. This design may miss by another amount.", "quench_ps": 13.8, "barriers_ev": {"electrons": 0.553, "holes": 2.845}, "r2scan_gap_at_one_k_point_ev": 2.276, "largest_force_left_ev_angstrom": 0.085, "structure_from_learned_potential": {"lattice_angstrom": [[9.228, 5.328, 0.0], [-9.228, 5.328, 0.0], [0.0, 0.0, 45.057]], "sites_fractional": [["Si", 0.9995, 0.5034, 0.6083], ["Si", 0.1649, 0.835, 0.6073], ["Si", 0.0003, 0.0034, 0.6088], ["Si", 0.1692, 0.3403, 0.6081], ["Si", 0.3332, 0.6691, 0.6075], ["Si", 0.3331, 0.1689, 0.6075], ["Si", 0.4999, 0.5042, 0.6073], ["Si", 0.6693, 0.8366, 0.6089], ["Si", 0.5007, 0.0023, 0.6078], ["Si", 0.6667, 0.3347, 0.6081], ["Si", 0.8328, 0.6679, 0.6089], ["Si", 0.8349, 0.1701, 0.6087], ["C", 0.1669, 0.6694, 0.5939], ["C", 0.3327, 0.0018, 0.594], ["C", 0.1662, 0.1703, 0.5947], ["C", 0.3339, 0.5039, 0.5937], ["C", 0.5017, 0.8349, 0.5945], ["C", 0.4995, 0.3361, 0.5941], ["C", 0.668, 0.6695, 0.5944], ["C", 0.8343, 0.0028, 0.5946], ["C", 0.6677, 0.1679, 0.5945], ["C", 0.8331, 0.5026, 0.5944], ["C", 0.999, 0.8356, 0.5948], ["C", 0.001, 0.3364, 0.5944], ["Si", 0.1667, 0.667, 0.5522], ["Si", 0.3332, 0.0002, 0.5522], ["Si", 0.1662, 0.1673, 0.5525], ["Si", 0.3332, 0.5006, 0.552], ["Si", 0.5005, 0.8335, 0.5525], ["Si", 0.5, 0.3338, 0.5523], ["Si", 0.6671, 0.6672, 0.5525], ["Si", 0.8334, 0.0005, 0.5526], ["Si", 0.667, 0.1667, 0.5525], ["Si", 0.8332, 0.5005, 0.5525], ["Si", 0.9996, 0.8336, 0.5525], ["Si", 1.0, 0.3337, 0.5525], ["C", 0.1667, 0.5, 0.5385], ["C", 0.3333, 0.8333, 0.5385], ["C", 0.1667, 1.0, 0.5385], ["C", 0.3333, 0.3333, 0.5385], ["C", 0.5, 0.6667, 0.5385], ["C", 0.5, 0.1667, 0.5385], ["C", 0.6667, 0.5, 0.5385], ["C", 0.8333, 0.8333, 0.5385], ["C", 0.6667, 1.0, 0.5385], ["C", 0.8333, 0.3333, 0.5385], ["C", 0.0, 0.6667, 0.5385], ["C", 0.0, 0.1667, 0.5385], ["Si", 0.1667, 0.5, 0.4964], ["Si", 0.3333, 0.8333, 0.4964], ["Si", 0.1667, 1.0, 0.4964], ["Si", 0.3333, 0.3333, 0.4964], ["Si", 0.5, 0.6667, 0.4964], ["Si", 0.5, 0.1667, 0.4964], ["Si", 0.6667, 0.5, 0.4964], ["Si", 0.8333, 0.8333, 0.4964], ["Si", 0.6667, 1.0, 0.4964], ["Si", 0.8333, 0.3333, 0.4964], ["Si", 0.0, 0.6667, 0.4964], ["Si", 0.0, 0.1667, 0.4964], ["C", 0.1667, 0.6667, 0.4824], ["C", 0.3333, 0.0, 0.4824], ["C", 0.1667, 0.1667, 0.4824], ["C", 0.3333, 0.5, 0.4824], ["C", 0.5, 0.8333, 0.4824], ["C", 0.5, 0.3333, 0.4824], ["C", 0.6667, 0.6667, 0.4824], ["C", 0.8333, 0.0, 0.4824], ["C", 0.6667, 0.1667, 0.4824], ["C", 0.8333, 0.5, 0.4824], ["C", 0.0, 0.8333, 0.4824], ["C", 0.0, 0.3333, 0.4824], ["Si", 0.1667, 0.6667, 0.4406], ["Si", 0.3333, 0.0, 0.4406], ["Si", 0.1667, 0.1667, 0.4406], ["Si", 0.3333, 0.5, 0.4406], ["Si", 0.5, 0.8333, 0.4406], ["Si", 0.5, 0.3333, 0.4406], ["Si", 0.6667, 0.6667, 0.4406], ["Si", 0.8333, 0.0, 0.4406], ["Si", 0.6667, 0.1667, 0.4406], ["Si", 0.8333, 0.5, 0.4406], ["Si", 0.0, 0.8333, 0.4406], ["Si", 0.0, 0.3333, 0.4406], ["C", 1.0, 0.5, 0.4267], ["C", 0.1667, 0.8333, 0.4267], ["C", 0.0, 0.0, 0.4267], ["C", 0.1667, 0.3333, 0.4267], ["C", 0.3333, 0.6667, 0.4267], ["C", 0.3333, 0.1667, 0.4267], ["C", 0.5, 0.5, 0.4267], ["C", 0.6667, 0.8333, 0.4267], ["C", 0.5, 1.0, 0.4267], ["C", 0.6667, 0.3333, 0.4267], ["C", 0.8333, 0.6667, 0.4267], ["C", 0.8333, 0.1667, 0.4267], ["Si", 1.0, 0.5, 0.3847], ["Si", 0.1667, 0.8333, 0.3847], ["Si", 0.0, 0.0, 0.3847], ["Si", 0.1667, 0.3333, 0.3847], ["Si", 0.3333, 0.6667, 0.3847], ["Si", 0.3333, 0.1667, 0.3847], ["Si", 0.5, 0.5, 0.3847], ["Si", 0.6667, 0.8333, 0.3847], ["Si", 0.5, 1.0, 0.3847], ["Si", 0.6667, 0.3333, 0.3847], ["Si", 0.8333, 0.6667, 0.3847], ["Si", 0.8333, 0.1667, 0.3847], ["C", 0.1667, 0.6667, 0.3707], ["C", 0.3333, 0.0, 0.3707], ["C", 0.1667, 0.1667, 0.3707], ["C", 0.3333, 0.5, 0.3707], ["C", 0.5, 0.8333, 0.3707], ["C", 0.5, 0.3333, 0.3707], ["C", 0.6667, 0.6667, 0.3707], ["C", 0.8333, 0.0, 0.3707], ["C", 0.6667, 0.1667, 0.3707], ["C", 0.8333, 0.5, 0.3707], ["C", 0.0, 0.8333, 0.3707], ["C", 0.0, 0.3333, 0.3707], ["H", 0.1667, 0.6667, 0.3469], ["H", 0.3333, 0.0, 0.3469], ["H", 0.1667, 0.1667, 0.3469], ["H", 0.3333, 0.5, 0.3469], ["H", 0.5, 0.8333, 0.3469], ["H", 0.5, 0.3333, 0.3469], ["H", 0.6667, 0.6667, 0.3469], ["H", 0.8333, 0.0, 0.3469], ["H", 0.6667, 0.1667, 0.3469], ["H", 0.8333, 0.5, 0.3469], ["H", 0.0, 0.8333, 0.3469], ["H", 0.0, 0.3333, 0.3469], ["Si", 0.001, 0.5051, 0.0008], ["Si", 0.1703, 0.8348, 0.0005], ["Si", 0.0009, 0.002, 0.9983], ["Si", 0.1679, 0.3359, 0.9988], ["Si", 0.3358, 0.6652, 0.001], ["Si", 0.3332, 0.1702, 0.0004], ["Si", 0.5046, 0.5018, 0.9998], ["Si", 0.6682, 0.8333, 0.9985], ["Si", 0.5025, 0.0025, 0.9991], ["Si", 0.6695, 0.3384, 0.9993], ["Si", 0.8358, 0.6699, 0.0007], ["Si", 0.8372, 0.1706, 0.9977], ["C", 0.17, 0.6688, 0.0143], ["C", 0.3354, 0.0021, 0.0142], ["C", 0.1655, 0.1684, 0.0134], ["C", 0.3366, 0.4997, 0.0139], ["C", 0.5025, 0.8351, 0.0131], ["C", 0.5022, 0.3352, 0.0138], ["C", 0.6689, 0.6693, 0.0143], ["C", 0.8339, 0.0024, 0.0124], ["C", 0.6701, 0.1701, 0.0123], ["C", 0.834, 0.5028, 0.0146], ["C", 0.0034, 0.836, 0.0133], ["C", 0.0008, 0.3361, 0.0132], ["Si", 0.1673, 0.6671, 0.0561], ["Si", 0.3337, 0.0003, 0.0558], ["Si", 0.166, 0.1668, 0.0554], ["Si", 0.3339, 0.4996, 0.0558], ["Si", 0.5008, 0.8339, 0.0555], ["Si", 0.5005, 0.3338, 0.0557], ["Si", 0.6669, 0.6673, 0.0559], ["Si", 0.8334, 0.0006, 0.055], ["Si", 0.6675, 0.1674, 0.0551], ["Si", 0.8331, 0.5002, 0.0561], ["Si", 0.0007, 0.8341, 0.0556], ["Si", 0.9998, 0.3332, 0.0554], ["C", 0.1667, 0.5, 0.0697], ["C", 0.3333, 0.8333, 0.0697], ["C", 0.1667, 1.0, 0.0697], ["C", 0.3333, 0.3333, 0.0697], ["C", 0.5, 0.6667, 0.0697], ["C", 0.5, 0.1667, 0.0697], ["C", 0.6667, 0.5, 0.0697], ["C", 0.8333, 0.8333, 0.0697], ["C", 0.6667, 1.0, 0.0697], ["C", 0.8333, 0.3333, 0.0697], ["C", 0.0, 0.6667, 0.0697], ["C", 0.0, 0.1667, 0.0697], ["Si", 0.1667, 0.5, 0.1118], ["Si", 0.3333, 0.8333, 0.1118], ["Si", 0.1667, 1.0, 0.1118], ["Si", 0.3333, 0.3333, 0.1118], ["Si", 0.5, 0.6667, 0.1118], ["Si", 0.5, 0.1667, 0.1118], ["Si", 0.6667, 0.5, 0.1118], ["Si", 0.8333, 0.8333, 0.1118], ["Si", 0.6667, 1.0, 0.1118], ["Si", 0.8333, 0.3333, 0.1118], ["Si", 0.0, 0.6667, 0.1118], ["Si", 0.0, 0.1667, 0.1118], ["C", 0.1667, 0.6667, 0.1258], ["C", 0.3333, 0.0, 0.1258], ["C", 0.1667, 0.1667, 0.1258], ["C", 0.3333, 0.5, 0.1258], ["C", 0.5, 0.8333, 0.1258], ["C", 0.5, 0.3333, 0.1258], ["C", 0.6667, 0.6667, 0.1258], ["C", 0.8333, 0.0, 0.1258], ["C", 0.6667, 0.1667, 0.1258], ["C", 0.8333, 0.5, 0.1258], ["C", 0.0, 0.8333, 0.1258], ["C", 0.0, 0.3333, 0.1258], ["Si", 0.1667, 0.6667, 0.1677], ["Si", 0.3333, 0.0, 0.1677], ["Si", 0.1667, 0.1667, 0.1677], ["Si", 0.3333, 0.5, 0.1677], ["Si", 0.5, 0.8333, 0.1677], ["Si", 0.5, 0.3333, 0.1677], ["Si", 0.6667, 0.6667, 0.1677], ["Si", 0.8333, 0.0, 0.1677], ["Si", 0.6667, 0.1667, 0.1677], ["Si", 0.8333, 0.5, 0.1677], ["Si", 0.0, 0.8333, 0.1677], ["Si", 0.0, 0.3333, 0.1677], ["C", 1.0, 0.5, 0.1815], ["C", 0.1667, 0.8333, 0.1815], ["C", 0.0, 0.0, 0.1815], ["C", 0.1667, 0.3333, 0.1815], ["C", 0.3333, 0.6667, 0.1815], ["C", 0.3333, 0.1667, 0.1815], ["C", 0.5, 0.5, 0.1815], ["C", 0.6667, 0.8333, 0.1815], ["C", 0.5, 1.0, 0.1815], ["C", 0.6667, 0.3333, 0.1815], ["C", 0.8333, 0.6667, 0.1815], ["C", 0.8333, 0.1667, 0.1815], ["Si", 1.0, 0.5, 0.2235], ["Si", 0.1667, 0.8333, 0.2235], ["Si", 0.0, 0.0, 0.2235], ["Si", 0.1667, 0.3333, 0.2235], ["Si", 0.3333, 0.6667, 0.2235], ["Si", 0.3333, 0.1667, 0.2235], ["Si", 0.5, 0.5, 0.2235], ["Si", 0.6667, 0.8333, 0.2235], ["Si", 0.5, 1.0, 0.2235], ["Si", 0.6667, 0.3333, 0.2235], ["Si", 0.8333, 0.6667, 0.2235], ["Si", 0.8333, 0.1667, 0.2235], ["C", 0.1667, 0.6667, 0.2375], ["C", 0.3333, 0.0, 0.2375], ["C", 0.1667, 0.1667, 0.2375], ["C", 0.3333, 0.5, 0.2375], ["C", 0.5, 0.8333, 0.2375], ["C", 0.5, 0.3333, 0.2375], ["C", 0.6667, 0.6667, 0.2375], ["C", 0.8333, 0.0, 0.2375], ["C", 0.6667, 0.1667, 0.2375], ["C", 0.8333, 0.5, 0.2375], ["C", 0.0, 0.8333, 0.2375], ["C", 0.0, 0.3333, 0.2375], ["H", 0.1667, 0.6667, 0.2613], ["H", 0.3333, 0.0, 0.2613], ["H", 0.1667, 0.1667, 0.2613], ["H", 0.3333, 0.5, 0.2613], ["H", 0.5, 0.8333, 0.2613], ["H", 0.5, 0.3333, 0.2613], ["H", 0.6667, 0.6667, 0.2613], ["H", 0.8333, 0.0, 0.2613], ["H", 0.6667, 0.1667, 0.2613], ["H", 0.8333, 0.5, 0.2613], ["H", 0.0, 0.8333, 0.2613], ["H", 0.0, 0.3333, 0.2613], ["O", 0.2584, 0.3325, 0.7404], ["Sc", 0.7555, 0.1645, 0.8342], ["Sc", 0.4944, 0.6611, 0.934], ["Sc", 0.9768, 0.2228, 0.7884], ["Sc", 0.9931, 0.7869, 0.6772], ["O", 0.4828, 0.9863, 0.6438], ["O", 0.1926, 0.5012, 0.6973], ["O", 0.3229, 0.9115, 0.8597], ["O", 0.692, 0.4302, 0.7511], ["O", 0.1879, 0.8756, 0.7472], ["O", 0.1839, 0.3611, 0.645], ["Al", 0.2783, 0.9848, 0.7168], ["O", 0.6648, 0.5632, 0.8065], ["O", 0.3377, 0.011, 0.9128], ["Sc", 0.492, 0.9677, 0.8967], ["Al", 0.1581, 0.3693, 0.9261], ["Al", 0.7131, 0.5937, 0.7684], ["O", 0.6462, 0.4773, 0.6963], ["O", 0.3957, 0.24, 0.7715], ["Sc", 0.5591, 0.2109, 0.7797], ["O", 0.4217, 0.1663, 0.7104], ["O", 0.6648, 0.8212, 0.962], ["O", 0.8386, 0.8296, 0.6935], ["O", 0.3302, 0.161, 0.9645], ["O", 0.4787, 0.6574, 0.6913], ["Al", 0.3367, 0.5045, 0.6698], ["O", 0.7699, 0.066, 0.797], ["O", 0.3327, 0.6514, 0.9644], ["O", 0.6689, 0.646, 0.9167], ["O", 0.9887, 0.3178, 0.7488], ["O", 0.8792, 0.5568, 0.8429], ["Sc", 0.3966, 0.8384, 0.8287], ["O", 0.1233, 0.985, 0.7001], ["Al", 0.6135, 0.9821, 0.7734], ["O", 0.4051, 0.7722, 0.9123], ["O", 0.7278, 0.174, 0.9073], ["O", 0.6832, 0.364, 0.9628], ["O", 0.7846, 0.4933, 0.9136], ["Sc", 0.3721, 0.3849, 0.8742], ["O", 0.6001, 0.9576, 0.8563], ["Al", 0.338, 0.0145, 0.9512], ["O", 0.1615, 0.3614, 0.8619], ["Sc", 0.1765, 0.1711, 0.6741], ["Al", 0.8204, 0.2028, 0.7297], ["Al", 0.6819, 0.5189, 0.9438], ["O", 0.9454, 0.3495, 0.8181], ["O", 0.8672, 0.7592, 0.7563], ["O", 0.8419, 0.182, 0.9607], ["Sc", 0.838, 0.0122, 0.6735], ["O", 0.8455, 0.1732, 0.6452], ["O", 0.829, 0.6694, 0.964], ["Sc", 0.5048, 0.2905, 0.6715], ["Sc", 0.8545, 0.8369, 0.935], ["O", 0.4942, 0.5164, 0.6438], ["O", 0.9825, 0.6047, 0.7819], ["Al", 0.0569, 0.1849, 0.8735], ["O", 0.657, 0.3263, 0.6436], ["O", 0.7157, 0.7594, 0.8545], ["O", 0.533, 0.8339, 0.7488], ["O", 0.7669, 0.9371, 0.9073], ["Al", 0.1679, 0.4279, 0.7344], ["Sc", 0.1853, 0.9581, 0.8826], ["Al", 0.2317, 0.237, 0.7737], ["Sc", 0.189, 0.6632, 0.9383], ["O", 0.1669, 0.3395, 0.9633], ["O", 0.8922, 0.0884, 0.8541], ["O", 0.1947, 0.3384, 0.8002], ["O", 0.1675, 0.829, 0.6446], ["O", 0.5475, 0.5737, 0.7545], ["O", 0.9999, 0.5041, 0.6441], ["Sc", 0.9385, 0.954, 0.7342], ["Sc", 0.3774, 0.7276, 0.717], ["O", 0.6545, 0.2807, 0.8191], ["O", 0.2888, 0.5937, 0.7528], ["O", 0.8057, 0.0327, 0.7212], ["O", 0.6834, 0.8413, 0.6455], ["O", 0.3293, 0.1698, 0.644], ["O", 0.834, 0.6755, 0.6456], ["Al", 0.7444, 0.9243, 0.8682], ["O", 0.0173, 0.1976, 0.9112], ["O", 0.0523, 0.0924, 0.7683], ["O", 0.3406, 0.4564, 0.912], ["O", 0.0176, 0.1945, 0.6896], ["Al", 0.2218, 0.4644, 0.83], ["O", 0.8299, 0.333, 0.7036], ["Sc", 0.7944, 0.6313, 0.8819], ["O", 0.5235, 0.5088, 0.9633], ["Al", 0.4655, 0.6678, 0.7687], ["O", 0.005, 0.0076, 0.6457], ["O", 0.0771, 0.4762, 0.9169], ["O", 0.9757, 0.8224, 0.8971], ["Al", 0.019, 0.7219, 0.7524], ["O", 0.0027, 0.5241, 0.9649], ["Al", 0.8315, 0.1074, 0.9246], ["Sc", 0.6585, 0.6652, 0.6734], ["O", 0.4837, 0.9939, 0.7964], ["O", 0.2041, 0.1488, 0.8726], ["O", 0.4052, 0.5302, 0.8412], ["Al", 0.6954, 0.4511, 0.8322], ["O", 0.5931, 0.4577, 0.8619], ["O", 0.4903, 0.0052, 0.9628], ["O", 0.5222, 0.7407, 0.8044], ["O", 0.3576, 0.3584, 0.6876], ["Al", 0.7892, 0.4692, 0.7157], ["Sc", 0.8519, 0.3746, 0.9326], ["Al", 0.5824, 0.6457, 0.829], ["O", 0.1882, 0.8401, 0.963], ["Al", 0.3303, 0.8373, 0.6581], ["O", 0.663, 0.143, 0.7517], ["Al", 0.0027, 0.5438, 0.8166], ["Sc", 0.9936, 0.3613, 0.6721], ["O", 0.9549, 0.6402, 0.7142], ["Sc", 0.46, 0.3737, 0.7304], ["O", 0.1963, 0.6166, 0.824], ["O", 0.3209, 0.861, 0.6962], ["O", 0.3287, 0.674, 0.6448], ["O", 0.9864, 0.9883, 0.9623]]}, "structure_after_r2scan": {"lattice_angstrom": [[9.228, 5.328, 0.0], [-9.228, 5.328, 0.0], [0.0, 0.0, 45.057]], "sites_fractional": [["Si", 0.9984, 0.5008, 0.6087], ["Si", 0.1634, 0.8326, 0.6075], ["Si", 0.9989, 0.0007, 0.6089], ["Si", 0.1679, 0.3375, 0.6082], ["Si", 0.3319, 0.6669, 0.6079], ["Si", 0.3317, 0.1661, 0.6078], ["Si", 0.4981, 0.5014, 0.6075], ["Si", 0.6674, 0.8336, 0.6092], ["Si", 0.4987, 0.9998, 0.6083], ["Si", 0.6654, 0.3326, 0.6085], ["Si", 0.8314, 0.665, 0.609], ["Si", 0.833, 0.1671, 0.6089], ["C", 0.1656, 0.6672, 0.5942], ["C", 0.3314, 0.9996, 0.5941], ["C", 0.1652, 0.168, 0.595], ["C", 0.3325, 0.5018, 0.594], ["C", 0.5004, 0.8331, 0.5948], ["C", 0.4984, 0.3339, 0.5944], ["C", 0.6665, 0.667, 0.5947], ["C", 0.8329, 0.0003, 0.5949], ["C", 0.6661, 0.1658, 0.5948], ["C", 0.8321, 0.5002, 0.5947], ["C", 0.9978, 0.8334, 0.5951], ["C", 0.9997, 0.334, 0.5948], ["Si", 0.1665, 0.6666, 0.5523], ["Si", 0.333, 0.9999, 0.5523], ["Si", 0.166, 0.1669, 0.5526], ["Si", 0.333, 0.5004, 0.5521], ["Si", 0.5003, 0.8332, 0.5526], ["Si", 0.4998, 0.3335, 0.5524], ["Si", 0.6668, 0.6667, 0.5526], ["Si", 0.8331, 1.0, 0.5527], ["Si", 0.6666, 0.1662, 0.5527], ["Si", 0.833, 0.5001, 0.5527], ["Si", 0.9995, 0.8332, 0.5526], ["Si", 0.9998, 0.3332, 0.5526], ["C", 0.1667, 0.5, 0.5385], ["C", 0.3333, 0.8333, 0.5385], ["C", 0.1667, 1.0, 0.5385], ["C", 0.3333, 0.3333, 0.5385], ["C", 0.5, 0.6667, 0.5385], ["C", 0.5, 0.1667, 0.5385], ["C", 0.6667, 0.5, 0.5385], ["C", 0.8333, 0.8333, 0.5385], ["C", 0.6667, 1.0, 0.5385], ["C", 0.8333, 0.3333, 0.5385], ["C", 0.0, 0.6667, 0.5385], ["C", 0.0, 0.1667, 0.5385], ["Si", 0.1667, 0.5, 0.4964], ["Si", 0.3333, 0.8333, 0.4964], ["Si", 0.1667, 1.0, 0.4964], ["Si", 0.3333, 0.3333, 0.4964], ["Si", 0.5, 0.6667, 0.4964], ["Si", 0.5, 0.1667, 0.4964], ["Si", 0.6667, 0.5, 0.4964], ["Si", 0.8333, 0.8333, 0.4964], ["Si", 0.6667, 1.0, 0.4964], ["Si", 0.8333, 0.3333, 0.4964], ["Si", 0.0, 0.6667, 0.4964], ["Si", 0.0, 0.1667, 0.4964], ["C", 0.1667, 0.6667, 0.4824], ["C", 0.3333, 0.0, 0.4824], ["C", 0.1667, 0.1667, 0.4824], ["C", 0.3333, 0.5, 0.4824], ["C", 0.5, 0.8333, 0.4824], ["C", 0.5, 0.3333, 0.4824], ["C", 0.6667, 0.6667, 0.4824], ["C", 0.8333, 0.0, 0.4824], ["C", 0.6667, 0.1667, 0.4824], ["C", 0.8333, 0.5, 0.4824], ["C", 0.0, 0.8333, 0.4824], ["C", 0.0, 0.3333, 0.4824], ["Si", 0.1667, 0.6667, 0.4406], ["Si", 0.3333, 0.0, 0.4406], ["Si", 0.1667, 0.1667, 0.4406], ["Si", 0.3333, 0.5, 0.4406], ["Si", 0.5, 0.8333, 0.4406], ["Si", 0.5, 0.3333, 0.4406], ["Si", 0.6667, 0.6667, 0.4406], ["Si", 0.8333, 0.0, 0.4406], ["Si", 0.6667, 0.1667, 0.4406], ["Si", 0.8333, 0.5, 0.4406], ["Si", 0.0, 0.8333, 0.4406], ["Si", 0.0, 0.3333, 0.4406], ["C", 1.0, 0.5, 0.4267], ["C", 0.1667, 0.8333, 0.4267], ["C", 0.0, 0.0, 0.4267], ["C", 0.1667, 0.3333, 0.4267], ["C", 0.3333, 0.6667, 0.4267], ["C", 0.3333, 0.1667, 0.4267], ["C", 0.5, 0.5, 0.4267], ["C", 0.6667, 0.8333, 0.4267], ["C", 0.5, 1.0, 0.4267], ["C", 0.6667, 0.3333, 0.4267], ["C", 0.8333, 0.6667, 0.4267], ["C", 0.8333, 0.1667, 0.4267], ["Si", 1.0, 0.5, 0.3847], ["Si", 0.1667, 0.8333, 0.3847], ["Si", 0.0, 0.0, 0.3847], ["Si", 0.1667, 0.3333, 0.3847], ["Si", 0.3333, 0.6667, 0.3847], ["Si", 0.3333, 0.1667, 0.3847], ["Si", 0.5, 0.5, 0.3847], ["Si", 0.6667, 0.8333, 0.3847], ["Si", 0.5, 1.0, 0.3847], ["Si", 0.6667, 0.3333, 0.3847], ["Si", 0.8333, 0.6667, 0.3847], ["Si", 0.8333, 0.1667, 0.3847], ["C", 0.1667, 0.6667, 0.3707], ["C", 0.3333, 0.0, 0.3707], ["C", 0.1667, 0.1667, 0.3707], ["C", 0.3333, 0.5, 0.3707], ["C", 0.5, 0.8333, 0.3707], ["C", 0.5, 0.3333, 0.3707], ["C", 0.6667, 0.6667, 0.3707], ["C", 0.8333, 0.0, 0.3707], ["C", 0.6667, 0.1667, 0.3707], ["C", 0.8333, 0.5, 0.3707], ["C", 0.0, 0.8333, 0.3707], ["C", 0.0, 0.3333, 0.3707], ["H", 0.1667, 0.6667, 0.3469], ["H", 0.3333, 0.0, 0.3469], ["H", 0.1667, 0.1667, 0.3469], ["H", 0.3333, 0.5, 0.3469], ["H", 0.5, 0.8333, 0.3469], ["H", 0.5, 0.3333, 0.3469], ["H", 0.6667, 0.6667, 0.3469], ["H", 0.8333, 0.0, 0.3469], ["H", 0.6667, 0.1667, 0.3469], ["H", 0.8333, 0.5, 0.3469], ["H", 0.0, 0.8333, 0.3469], ["H", 0.0, 0.3333, 0.3469], ["Si", 0.9999, 0.5023, 0.0009], ["Si", 0.1689, 0.8316, 0.0006], ["Si", 0.9991, 0.9988, 0.9984], ["Si", 0.1665, 0.3329, 0.9989], ["Si", 0.3346, 0.6623, 0.0011], ["Si", 0.332, 0.1673, 0.0003], ["Si", 0.5032, 0.4987, 0.0002], ["Si", 0.6666, 0.8301, 0.9986], ["Si", 0.5013, 0.9998, 0.9993], ["Si", 0.6681, 0.3351, 0.9998], ["Si", 0.8342, 0.6665, 0.001], ["Si", 0.8356, 0.1675, 0.9979], ["C", 0.169, 0.6662, 0.0143], ["C", 0.3342, 0.9997, 0.0142], ["C", 0.1646, 0.1657, 0.0133], ["C", 0.3352, 0.4971, 0.0139], ["C", 0.5013, 0.8326, 0.013], ["C", 0.5006, 0.3321, 0.0139], ["C", 0.6678, 0.6667, 0.0144], ["C", 0.8326, 0.9998, 0.0124], ["C", 0.6689, 0.1673, 0.0124], ["C", 0.8333, 0.5003, 0.0147], ["C", 0.0022, 0.8334, 0.0132], ["C", 0.9998, 0.3336, 0.0131], ["Si", 0.1671, 0.6667, 0.0561], ["Si", 0.3334, 0.9998, 0.0558], ["Si", 0.1658, 0.1663, 0.0553], ["Si", 0.3337, 0.4991, 0.0557], ["Si", 0.5005, 0.8333, 0.0554], ["Si", 0.5002, 0.3331, 0.0558], ["Si", 0.6667, 0.6668, 0.0559], ["Si", 0.8331, 0.0001, 0.055], ["Si", 0.6673, 0.1668, 0.0552], ["Si", 0.833, 0.4998, 0.0561], ["Si", 0.0005, 0.8336, 0.0556], ["Si", 0.9996, 0.3328, 0.0553], ["C", 0.1667, 0.5, 0.0697], ["C", 0.3333, 0.8333, 0.0697], ["C", 0.1667, 1.0, 0.0697], ["C", 0.3333, 0.3333, 0.0697], ["C", 0.5, 0.6667, 0.0697], ["C", 0.5, 0.1667, 0.0697], ["C", 0.6667, 0.5, 0.0697], ["C", 0.8333, 0.8333, 0.0697], ["C", 0.6667, 1.0, 0.0697], ["C", 0.8333, 0.3333, 0.0697], ["C", 0.0, 0.6667, 0.0697], ["C", 0.0, 0.1667, 0.0697], ["Si", 0.1667, 0.5, 0.1118], ["Si", 0.3333, 0.8333, 0.1118], ["Si", 0.1667, 1.0, 0.1118], ["Si", 0.3333, 0.3333, 0.1118], ["Si", 0.5, 0.6667, 0.1118], ["Si", 0.5, 0.1667, 0.1118], ["Si", 0.6667, 0.5, 0.1118], ["Si", 0.8333, 0.8333, 0.1118], ["Si", 0.6667, 1.0, 0.1118], ["Si", 0.8333, 0.3333, 0.1118], ["Si", 0.0, 0.6667, 0.1118], ["Si", 0.0, 0.1667, 0.1118], ["C", 0.1667, 0.6667, 0.1258], ["C", 0.3333, 0.0, 0.1258], ["C", 0.1667, 0.1667, 0.1258], ["C", 0.3333, 0.5, 0.1258], ["C", 0.5, 0.8333, 0.1258], ["C", 0.5, 0.3333, 0.1258], ["C", 0.6667, 0.6667, 0.1258], ["C", 0.8333, 0.0, 0.1258], ["C", 0.6667, 0.1667, 0.1258], ["C", 0.8333, 0.5, 0.1258], ["C", 0.0, 0.8333, 0.1258], ["C", 0.0, 0.3333, 0.1258], ["Si", 0.1667, 0.6667, 0.1677], ["Si", 0.3333, 0.0, 0.1677], ["Si", 0.1667, 0.1667, 0.1677], ["Si", 0.3333, 0.5, 0.1677], ["Si", 0.5, 0.8333, 0.1677], ["Si", 0.5, 0.3333, 0.1677], ["Si", 0.6667, 0.6667, 0.1677], ["Si", 0.8333, 0.0, 0.1677], ["Si", 0.6667, 0.1667, 0.1677], ["Si", 0.8333, 0.5, 0.1677], ["Si", 0.0, 0.8333, 0.1677], ["Si", 0.0, 0.3333, 0.1677], ["C", 1.0, 0.5, 0.1815], ["C", 0.1667, 0.8333, 0.1815], ["C", 0.0, 0.0, 0.1815], ["C", 0.1667, 0.3333, 0.1815], ["C", 0.3333, 0.6667, 0.1815], ["C", 0.3333, 0.1667, 0.1815], ["C", 0.5, 0.5, 0.1815], ["C", 0.6667, 0.8333, 0.1815], ["C", 0.5, 1.0, 0.1815], ["C", 0.6667, 0.3333, 0.1815], ["C", 0.8333, 0.6667, 0.1815], ["C", 0.8333, 0.1667, 0.1815], ["Si", 1.0, 0.5, 0.2235], ["Si", 0.1667, 0.8333, 0.2235], ["Si", 0.0, 0.0, 0.2235], ["Si", 0.1667, 0.3333, 0.2235], ["Si", 0.3333, 0.6667, 0.2235], ["Si", 0.3333, 0.1667, 0.2235], ["Si", 0.5, 0.5, 0.2235], ["Si", 0.6667, 0.8333, 0.2235], ["Si", 0.5, 1.0, 0.2235], ["Si", 0.6667, 0.3333, 0.2235], ["Si", 0.8333, 0.6667, 0.2235], ["Si", 0.8333, 0.1667, 0.2235], ["C", 0.1667, 0.6667, 0.2375], ["C", 0.3333, 0.0, 0.2375], ["C", 0.1667, 0.1667, 0.2375], ["C", 0.3333, 0.5, 0.2375], ["C", 0.5, 0.8333, 0.2375], ["C", 0.5, 0.3333, 0.2375], ["C", 0.6667, 0.6667, 0.2375], ["C", 0.8333, 0.0, 0.2375], ["C", 0.6667, 0.1667, 0.2375], ["C", 0.8333, 0.5, 0.2375], ["C", 0.0, 0.8333, 0.2375], ["C", 0.0, 0.3333, 0.2375], ["H", 0.1667, 0.6667, 0.2613], ["H", 0.3333, 0.0, 0.2613], ["H", 0.1667, 0.1667, 0.2613], ["H", 0.3333, 0.5, 0.2613], ["H", 0.5, 0.8333, 0.2613], ["H", 0.5, 0.3333, 0.2613], ["H", 0.6667, 0.6667, 0.2613], ["H", 0.8333, 0.0, 0.2613], ["H", 0.6667, 0.1667, 0.2613], ["H", 0.8333, 0.5, 0.2613], ["H", 0.0, 0.8333, 0.2613], ["H", 0.0, 0.3333, 0.2613], ["O", 0.2501, 0.3122, 0.7403], ["Sc", 0.7487, 0.1478, 0.8342], ["Sc", 0.4929, 0.6537, 0.9346], ["Sc", 0.9697, 0.2063, 0.7886], ["Sc", 0.9892, 0.7762, 0.6774], ["O", 0.4788, 0.9835, 0.6444], ["O", 0.1888, 0.4887, 0.6977], ["O", 0.319, 0.898, 0.8597], ["O", 0.6874, 0.417, 0.7516], ["O", 0.1807, 0.8643, 0.7478], ["O", 0.1814, 0.3547, 0.6454], ["Al", 0.2719, 0.9726, 0.7174], ["O", 0.6605, 0.5486, 0.8073], ["O", 0.3332, 0.9988, 0.9128], ["Sc", 0.4915, 0.9607, 0.897], ["Al", 0.1554, 0.3602, 0.9262], ["Al", 0.7074, 0.5793, 0.7691], ["O", 0.6404, 0.4659, 0.6971], ["O", 0.3913, 0.2275, 0.7724], ["Sc", 0.5547, 0.1982, 0.7802], ["O", 0.4167, 0.1536, 0.7114], ["O", 0.662, 0.8153, 0.962], ["O", 0.8352, 0.8198, 0.6937], ["O", 0.3292, 0.1559, 0.9644], ["O", 0.4745, 0.6443, 0.6922], ["Al", 0.3344, 0.4939, 0.6699], ["O", 0.7632, 0.0471, 0.7975], ["O", 0.3312, 0.6472, 0.9645], ["O", 0.6665, 0.637, 0.9169], ["O", 0.9837, 0.303, 0.749], ["O", 0.8745, 0.541, 0.8436], ["Sc", 0.393, 0.8246, 0.8291], ["O", 0.1183, 0.9743, 0.7005], ["Al", 0.6077, 0.9677, 0.7736], ["O", 0.4042, 0.7651, 0.9126], ["O", 0.7183, 0.1592, 0.9075], ["O", 0.6819, 0.3586, 0.9633], ["O", 0.7842, 0.4857, 0.9143], ["Sc", 0.3677, 0.3714, 0.8744], ["O", 0.5952, 0.9432, 0.8566], ["Al", 0.3364, 0.0092, 0.9512], ["O", 0.1584, 0.3472, 0.8617], ["Sc", 0.1717, 0.1614, 0.6742], ["Al", 0.8157, 0.1906, 0.7297], ["Al", 0.6799, 0.5116, 0.9443], ["O", 0.938, 0.3325, 0.8184], ["O", 0.8609, 0.7456, 0.7571], ["O", 0.8385, 0.1767, 0.9607], ["Sc", 0.8342, 0.0031, 0.6733], ["O", 0.8428, 0.1673, 0.6455], ["O", 0.8262, 0.663, 0.9643], ["Sc", 0.5016, 0.2776, 0.672], ["Sc", 0.8534, 0.8287, 0.9354], ["O", 0.4898, 0.5106, 0.6441], ["O", 0.9781, 0.5918, 0.7826], ["Al", 0.0519, 0.1719, 0.8737], ["O", 0.6558, 0.325, 0.6441], ["O", 0.7089, 0.7446, 0.855], ["O", 0.5216, 0.8195, 0.7491], ["O", 0.7641, 0.9267, 0.9075], ["Al", 0.1623, 0.4101, 0.7342], ["Sc", 0.1815, 0.9445, 0.8823], ["Al", 0.2248, 0.2195, 0.774], ["Sc", 0.1874, 0.6576, 0.9384], ["O", 0.1648, 0.3343, 0.9634], ["O", 0.8868, 0.0743, 0.8544], ["O", 0.1879, 0.322, 0.8003], ["O", 0.1649, 0.8255, 0.6449], ["O", 0.5419, 0.5592, 0.7552], ["O", 0.999, 0.4993, 0.6447], ["Sc", 0.9318, 0.94, 0.7345], ["Sc", 0.367, 0.711, 0.717], ["O", 0.6484, 0.2652, 0.82], ["O", 0.2828, 0.5751, 0.7529], ["O", 0.8008, 0.0203, 0.7214], ["O", 0.6799, 0.8347, 0.6459], ["O", 0.3269, 0.1642, 0.6443], ["O", 0.8309, 0.6691, 0.6459], ["Al", 0.7394, 0.9101, 0.8686], ["O", 0.0121, 0.1895, 0.9113], ["O", 0.0448, 0.0753, 0.769], ["O", 0.3375, 0.4455, 0.912], ["O", 0.0132, 0.1851, 0.6902], ["Al", 0.2188, 0.4498, 0.8298], ["O", 0.8249, 0.3215, 0.7039], ["Sc", 0.79, 0.6191, 0.8824], ["O", 0.5219, 0.5036, 0.9636], ["Al", 0.4594, 0.6538, 0.7688], ["O", 0.002, 0.0029, 0.6459], ["O", 0.077, 0.4695, 0.9173], ["O", 0.9735, 0.8103, 0.8974], ["Al", 0.0133, 0.7091, 0.7532], ["O", 0.0014, 0.52, 0.9649], ["Al", 0.826, 0.097, 0.9248], ["Sc", 0.6546, 0.6551, 0.6734], ["O", 0.4807, 0.9819, 0.7972], ["O", 0.199, 0.1353, 0.8733], ["O", 0.4019, 0.5162, 0.8412], ["Al", 0.6905, 0.4363, 0.8331], ["O", 0.5884, 0.4414, 0.863], ["O", 0.4887, 0.0014, 0.9631], ["O", 0.5178, 0.7275, 0.8043], ["O", 0.3544, 0.3476, 0.6878], ["Al", 0.7842, 0.4575, 0.7161], ["Sc", 0.8515, 0.3672, 0.9336], ["Al", 0.5781, 0.633, 0.8289], ["O", 0.1876, 0.835, 0.9632], ["Al", 0.327, 0.8325, 0.6584], ["O", 0.662, 0.1316, 0.7527], ["Al", 0.9973, 0.5275, 0.8171], ["Sc", 0.9899, 0.3525, 0.6718], ["O", 0.9491, 0.6294, 0.7148], ["Sc", 0.4545, 0.3606, 0.7307], ["O", 0.1912, 0.6007, 0.8246], ["O", 0.3146, 0.8495, 0.6967], ["O", 0.3271, 0.6706, 0.6453], ["O", 0.9825, 0.9826, 0.9623]]}, "definitions": "The barrier for holes is the channel's valence edge less the insulator's, and that for electrons is the insulator's conduction edge less the channel's. By our own rule, the glass's valence edge passes over one filled level for every 20 anions, which in oxides usually puts it 0.2 to 0.7 eV under the highest, and with nitrogen can put it further. Its conduction edge passes over up to as many empty levels that are spread over fewer than ten atoms.", "notes_on_the_results": {"known_limit": "Against 12 measured cases on GaN and SiC, ten of this method's conduction edges were within about 0.8 eV, as often high as low. MgO's was about 3 eV too low, and that of an oxide of Al and Ti 1.5 eV too high. So a change in the barrier for electrons between insulators was no better than predicting none. "}, "run_times": ["r²SCAN and HSE06 on the channel's crystal (8 atoms): 8 s on 16 vCPUs (Intel Xeon).", "melt, quench and vibrations of the glass with PET-MAD, 6 runs (115 atoms): 2,733 to 3,621 s each on 4 vCPUs (AMD EPYC).", "r²SCAN relaxation of the glass in the DFT code, 6 runs (115 atoms): 91 to 997 s each on 16 vCPUs (AMD EPYC, Intel Xeon).", "levels of the glass in the DFT code, once with HSE06 and twice with dielectric-dependent PBE0, 6 runs (115 atoms): 231 to 349 s each on 16 vCPUs (AMD EPYC, Intel Xeon).", "melt and quench of the insulator on the channel with PET-MAD, 10 runs (285 atoms): 828 to 1,966 s each on 16 vCPUs (AMD EPYC, Intel Xeon).", "r²SCAN relaxation of the stack in the DFT code, 10 runs (381 atoms): 165 to 398 s each on 16 vCPUs (AMD EPYC)."]}